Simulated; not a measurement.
{"formula": "Sr3ScRhO6", "space_group": "R-3c", "property": "Raman spectrum", "method": {"name": "harmonic modes at Γ, from force constants, Born charges and Raman tensors by perturbation theory in r²SCAN, with Placzek's formula for a powder's areas at 532 nm and 300 K, off resonance", "program": "The DFT code, with our own scripts for the modes, their symmetries and their areas", "known_error": "In our tests on 40 insulators, half of 110 measured Raman lines were met within 1.4%, and nine in ten within 7%; the line of largest area was the one that is measured strongest in 8 of 10 crystals (whose spectra we took from memory), and no efficiency was set against a measured one."}, "notes": ["Strongest means of largest area. Widths aren't calculated, and a narrow line may stand taller.", "Only a few kinds of bond are examined in naming a mode's motion, so it may also stretch others.", "The remaining notes are on the crystal's structure and ground state.", "In our tests on compounds of Rh, Ir, Pd, Pt or Au with oxygen or a halogen, the gap in r²SCAN was typically 30 to 50% narrower than HSE06's, which may itself be too wide."], "caution": "Some of these results are doubtful; see the notes after them.", "values": {"lines_allowed_by_symmetry": 14, "strongest_line_cm-1": 549, "strongest_line_percent_of_area": 21, "strongest_line_efficiency_1e-9_per_cm_per_sr": 81, "total_efficiency_1e-9_per_cm_per_sr": 380, "lines": [{"frequency_cm-1": 117, "symmetry": "Eg", "area_percent_of_strongest": 22, "kinetic_energy_and_motion": "Sr 96%"}, {"frequency_cm-1": 128, "symmetry": "A1g", "area_percent_of_strongest": 6, "kinetic_energy_and_motion": "Sr 99%"}, {"frequency_cm-1": 145, "symmetry": "Eg", "area_percent_of_strongest": 22, "kinetic_energy_and_motion": "Sr 85%"}, {"frequency_cm-1": 172, "symmetry": "Eg", "area_percent_of_strongest": 33, "kinetic_energy_and_motion": "Sr 74%"}, {"frequency_cm-1": 219, "symmetry": "Eg", "area_percent_of_strongest": 7, "kinetic_energy_and_motion": "O 48%, Sr 38%"}, {"frequency_cm-1": 220, "symmetry": "A1g", "area_percent_of_strongest": 6, "kinetic_energy_and_motion": "O 99%"}, {"frequency_cm-1": 276, "symmetry": "Eg", "area_percent_of_strongest": 45, "kinetic_energy_and_motion": "O 95%"}, {"frequency_cm-1": 347, "symmetry": "Eg", "area_percent_of_strongest": 4, "kinetic_energy_and_motion": "O 84%, Sc 15%"}, {"frequency_cm-1": 370, "symmetry": "Eg", "area_percent_of_strongest": 25, "kinetic_energy_and_motion": "O 97%"}, {"frequency_cm-1": 383, "symmetry": "Eg", "area_percent_of_strongest": "<1", "kinetic_energy_and_motion": "O 59%, Sc 37%; stretches Sc–O"}, {"frequency_cm-1": 483, "symmetry": "A1g", "area_percent_of_strongest": 53, "kinetic_energy_and_motion": "O 100%; stretches Sc–O"}, {"frequency_cm-1": 549, "symmetry": "Eg", "area_percent_of_strongest": 100, "kinetic_energy_and_motion": "O 100%; stretches Rh–O"}, {"frequency_cm-1": 579, "symmetry": "Eg", "area_percent_of_strongest": 81, "kinetic_energy_and_motion": "O 98%; stretches Rh–O"}, {"frequency_cm-1": 615, "symmetry": "A1g", "area_percent_of_strongest": 66, "kinetic_energy_and_motion": "O 100%; stretches Rh–O"}], "optical_modes_by_where_symmetry_allows_them": {"Raman": "4A1g + 10Eg", "infrared": "6A2u + 11Eu", "neither Raman nor infrared": "5A1u + 6A2g"}, "mean_electronic_permittivity": 4.5}, "structure": {"cell": {"a": 9.681, "c": 11.036}, "sites": [["Sr", "18e", 0.3695, 0, 0.25], ["Sc", "6a", 0, 0, 0.25], ["Rh", "6b", 0, 0, 0], ["O", "36f", 0.0206, 0.1733, 0.381]], "relaxed_in": "r²SCAN", "starting_structure": "a calculated one from the Materials Project"}, "ground_state": {"method": "r²SCAN", "program": "dft", "energy_above_hull_meV_per_atom": 0, "magnetic_order": "none"}, "notes_on_the_results": {"notes": ["The line at 579 cm⁻¹ is 81% as strong as the strongest, so a small error could make them change places.", "With a least direct gap of only 2.78 eV in r²SCAN, the Raman strengths are rough, and in our test a gap of 1.2 eV gave ZnO the wrong strongest line. They grow fast as a gap narrows, so any error in the gap shows in them, and a laser of 2.33 eV that is near the real gap, or above it, gives other strengths, by resonance.", "A separate calculation of its harmonic spectrum, by frozen waves, found no imaginary mode at its own wavevectors."]}, "run_times": {"this_property": ["r²SCAN DFPT Γ-point phonons, permittivity and Born charges with their ground state (22 atoms, 54 k-points, further k-points of its own for the field's response): 48 s on 16 vCPUs (AMD EPYC).", "r²SCAN DFPT Raman tensors and χ⁽²⁾ with their ground state (22 atoms, 4×4×4 k-mesh, further k-points of its own for the field's response): 47 s on 16 vCPUs (AMD EPYC).", "Together these used 25 vCPU-minutes."]}}